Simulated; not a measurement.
{"molecule": "TiCl2(OMe)2", "what": "The cross section and rate for the ionisation of dichlorodimethoxotitanium by electrons, with its polarisability, in the gas", "formula": "C2H6Cl2O2Ti", "ligands": {"OMe": "methoxo"}, "about": "Each species is calculated as one molecule in vacuum, in its lowest form found. Molecules are chosen to fill series, and some have never been made.", "series": ["The ions of MCl2(OMe)2, in the gas", "The ions of TiCl2X2, in the gas", "The ions of TiClₙ(OMe)2, in the gas", "The ions of TiCl₄₋ₙ(OMe)ₙ, in the gas", "The ions of TiCl2(OMe)ₙ, in the gas"], "method": {"structure": "The lowest form found of the neutral, a singlet, from starts that the learned potential OrbMol-v2 proposed. It was relaxed in ωB97X-D3(BJ), in PySCF.", "cross_section": "The binary-encounter-Bethe (BEB) model of Kim and Rudd (Phys. Rev. A 50, 3954), a formula with no fitted constant, on the binding and kinetic energies of Hartree–Fock orbitals from PySCF 2.15.1. Those are in def2-TZVP. The level with the largest share (51%) of the orbital that ωB97X-D3(BJ)'s ion lacks is moved to ωB97M-V's vertical ionisation energy, as is any that lies above that, and the others keep Hartree–Fock's energies, which are often too deep. The rates depend strongly on those levels, so they're rougher than the peak. It's the total over all the ions that a collision gives, but leaves out excitation followed by autoionisation. Orbitals of like energies are listed together. Atoms beyond Ne have that basis uncontracted, and SBKJC core potentials, after Huo and Kim (Chem. Phys. Lett. 319, 576). Ionisation from those cores is left out.", "on_G₀W₀'s_levels": "The same sum, on ωB97X-D3(BJ)'s orbitals in that basis, with their binding energies from PySCF's G₀W₀ (density-fitted, by analytic continuation), and with no level moved. Each estimates a band of the photoelectron spectrum, without spin–orbit coupling, though beyond about 20 eV a real band often breaks up into satellites. Levels that DFT puts deeper than 40 eV only keep DFT's energies, and are marked so. A level's make-up is Löwdin's, in the free atoms' orbitals.", "dipole_and_polarisability": "ωB97M-V without its VV10 term, in PySCF, with all electrons in x2c-TZVPPall and diffuse functions. The polarisability is the electronic part alone, from the dipole in small static fields."}, "checks_against_measurements": ["On 1 measured peak cross section of a transition metal's compound, BEB on Hartree–Fock's levels is off by 0.30 Å² (2.0%), but that is too few to judge. BEB on G₀W₀'s levels is off by 9.7%.", "The rates, and the cross sections away from the peak, aren't checked.", "On 23 measured first photoelectron bands of transition metals' compounds (mostly closed shells), G₀W₀ is off by a mean of 0.25 eV (2.6%) and at most 0.7 eV, which passes the limit of 5% that was set beforehand. Their deeper levels aren't checked.", "On 16 measured polarisabilities (of hydrides, halides, three metallocenes and OsO4), ωB97M-V is off by a mean of 0.31 Å³ (3.6%), which passes the limit of 6% that was set beforehand, as do its trends. It had no case like this one, so this counts as unchecked."], "vertical_ionisation_energy_eV": {"ωB97M-V": 10.76, "PBE0-D3(BJ)": 10.31, "r²SCAN-D4": 9.96, "B2GP-PLYP-D3(BJ)": 10.79, "CCSD(T)": 10.8}, "Hartree–Fock_orbitals_[binding_eV,kinetic_eV,electrons]": [[12.0, 28.1, 2, "moved to the ionisation energy"], [12.1, 32.1, 2], [12.4, 33.6, 2], [13.0, 24.7, 2], [13.3, 42.1, 4], [13.6, 43.7, 4], [13.8, 34.9, 2], [14.1, 28.2, 2], [17.3, 40.5, 2], [17.6, 36.6, 4], [17.8, 43.7, 2], [18.0, 50.0, 4], [25.5, 45.0, 4], [28.9, 15.9, 4], [36.7, 73.2, 4], [54.1, 66.1, 6], [84.4, 37.7, 2], [307.5, 436.0, 4], [560.1, 794.4, 4]], "BEB_cross_section_Å²": {"12 eV": 0.149, "15 eV": 1.58, "20 eV": 5.15, "30 eV": 10.7, "50 eV": 15.6, "70 eV": 16.9, "100 eV": 16.8, "200 eV": 13.7, "500 eV": 8.23, "1000 eV": 5.03}, "its_peak": {"eV": 81, "Å²": 17.0}, "BEB_rate_coefficient_for_Maxwellian_electrons_m³_per_s": {"kT = 2 eV": {"value": 2.1e-16, "with_the_methods'_highest_and_lowest_ionisation_energies": [2.1e-16, 2.7e-16]}, "kT = 3 eV": {"value": 2.2e-15, "with_the_methods'_highest_and_lowest_ionisation_energies": [2.2e-15, 2.5e-15]}, "kT = 5 eV": {"value": 1.8e-14, "with_the_methods'_highest_and_lowest_ionisation_energies": [1.8e-14, 1.9e-14]}, "kT = 10 eV": {"value": 1e-13, "with_the_methods'_highest_and_lowest_ionisation_energies": [1e-13, 1.1e-13]}}, "on_G₀W₀'s_levels": {"G₀W₀_levels_[binding_eV,kinetic_eV,electrons,make-up]": [[11.0, 34.0, 4, "73% Cl 3p, 20% O 2p"], [11.2, 43.3, 2, "47% Cl 3p, 39% O 2p"], [11.9, 30.7, 2, "70% Cl 3p"], [11.9, 40.0, 4, "40% Cl 3p, 36% O 2p"], [12.3, 44.2, 4, "30% O 2p, 26% Cl 3p"], [12.5, 38.7, 2, "65% Cl 3p"], [12.8, 30.2, 2, "80% Cl 3p"], [15.9, 39.4, 2, "42% C 2p, 32% O 2p"], [16.2, 36.3, 6, "43% C 2p, 30% O 2p"], [16.3, 54.2, 4, "48% O 2p, 26% C 2p"], [22.7, 47.4, 4, "37% C 2s, 30% H 1s"], [23.9, 16.1, 4, "91% Cl 3s"], [31.0, 73.2, 4, "65% O 2s"], [46.1, 64.9, 6, "97% Ti 3p", "DFT's"], [71.3, 37.0, 2, "97% Ti 3s", "DFT's"], [281.5, 435.6, 4, "99% C 1s", "DFT's"], [523.8, 793.8, 4, "100% O 1s", "DFT's"]], "BEB_cross_section_Å²": {"12 eV": 0.29, "15 eV": 2.6, "20 eV": 6.91, "30 eV": 13.2, "50 eV": 18.4, "70 eV": 19.7, "100 eV": 19.4, "200 eV": 15.6, "500 eV": 9.3, "1000 eV": 5.67}, "its_peak": {"eV": 78, "Å²": 19.8}, "BEB_rate_coefficient_for_Maxwellian_electrons_m³_per_s": {"kT = 2 eV": 3.5e-16, "kT = 3 eV": 3.3e-15, "kT = 5 eV": 2.4e-14, "kT = 10 eV": 1.3e-13}, "agreement": "Its first level, at 10.96 eV, is 2% above ωB97M-V's vertical ionisation energy without its spin–orbit shift. Its peak is 16% above that on Hartree–Fock's levels, and its rate at kT = 3 eV is 48% above theirs."}, "in_ωB97M-V": {"dipole_moment_D": 4.35, "mean_polarisability_Å³": 15.3}, "atoms_in_ωB97X-D3(BJ)_Å": "Ti 0.000 0.000 0.000; Cl -1.466 -1.629 -0.301; Cl 0.969 -0.162 1.982; C -1.854 2.458 0.240; O -0.863 1.507 -0.071; H -2.851 2.004 0.125; H -1.725 2.800 1.278; H -1.763 3.318 -0.442; C 1.714 0.725 -2.360; O 1.200 -0.016 -1.275; H 1.211 1.704 -2.433; H 2.795 0.881 -2.216; H 1.552 0.164 -3.294", "run_times": ["ωB97X-D3(BJ) relaxations of a neutral species, with its vibrations, and its single points in four functionals and with spin–orbit coupling, and its ions at that structure, its Hartree–Fock orbitals and its dipole in small fields, in PySCF (13 atoms): 1,171 s on 8 vCPUs (AMD EPYC).", "ωB97X-D3(BJ) single points of a neutral and its cation, with the neutral's Hartree–Fock orbitals and G0W0 levels, in PySCF (13 atoms): 144 s on 8 vCPUs (Intel Xeon)."]}